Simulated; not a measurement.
{"formula": "NiSeO4", "space_group": "C2/c", "property": "magnetic ordering temperature, exchange couplings and magnons", "method": {"name": "r²SCAN+U (U = 2.4 eV on Ni) fit to collinear orders' energies, with a classical Monte Carlo", "program": "The DFT code and UppASD 6.0.2", "known_error": "On oxides and fluorides with a U it was mostly too low, and came within a quarter of the measured ordering temperature for 7 of 9 in our first test but only 1 of 11 in a second, where it gave 0.1 to 2 times the measured one, and it was far too high for a ferromagnetic iodide."}, "notes": ["These values belong to the calculated collinear order, which may well not be the real one, and another order would have others.", "The couplings are from the energies of collinear orders, with the relaxed crystal held. 16 runs were made, in cells of up to 24 atoms. The k-meshes have 30 to 63 points.", "The model leaves out anisotropy, which can hold a collinear order against a small gain.", "The Curie–Weiss temperature is much rougher than an ordering temperature, and can have the wrong sign where couplings compete.", "A coupling's neighbours are the number of such pairs that an atom of its first site has, on average.", "With the same couplings, quantum spins S would have mean-field and Curie–Weiss temperatures (S + 1)/S times as large as these classical ones.", "With a U the couplings and magnons may still be too strong. Classical spins order too low, which can hide that in the temperature.", "The remaining notes are on the crystal's structure and ground state.", "In our tests on oxides of divalent Mn or Ni, the gap in r²SCAN with a U was mostly too narrow, by up to 1.8 eV.", "r²SCAN+U can choose the wrong magnetic order, or give one to a crystal that really has none."], "caution": "Some of these results are doubtful; see the notes after them.", "structure": {"cell": {"a": 8.022, "b": 5.634, "c": 7.42, "beta": 96.61}, "sites": [["Ni", "4c", 0.25, 0.25, 0], ["Se", "4e", 0, 0.0965, 0.25], ["O", "8f", 0.0176, 0.2597, 0.0689], ["O", "8f", 0.1766, 0.0581, 0.7793]], "relaxed_in": "r²SCAN+U (U = 2.4 eV on Ni)", "starting_structure": "a calculated one from the Alexandria database"}, "values": {"neel_temperature_K": null, "mean_field_temperature_K": null, "curie_weiss_temperature_K": -29, "model_keeps_the_order": false, "magnon_bandwidth_meV": null, "mean_spins_with_what_they_induce_μB": {"Ni": 2.0}, "chief_couplings": [{"pair": "Ni–Ni", "distance_Å": 4.66, "neighbours": 4, "spins": "opposed", "J_meV": -1.94}, {"pair": "Ni–Ni", "distance_Å": 4.9, "neighbours": 2, "spins": "parallel", "J_meV": 0.14}, {"pair": "Ni–Ni", "distance_Å": 4.9, "neighbours": 2, "spins": "parallel", "J_meV": -0.09}, {"pair": "Ni–Ni", "distance_Å": 5.14, "neighbours": 2, "spins": "opposed", "J_meV": 0.02}, {"pair": "Ni–Ni", "distance_Å": 5.77, "neighbours": 2, "spins": "opposed", "J_meV": 0.07}, {"pair": "Ni–Ni", "distance_Å": 7.42, "neighbours": 2, "spins": "parallel", "J_meV": -0.01}]}, "ground_state": {"method": "r²SCAN+U", "program": "dft", "energy_above_hull_meV_per_atom": 124, "magnetic_order": "antiferromagnetic"}, "notes_on_the_results": {"notes": ["They are fitted to E = −Σ J e·e over pairs of unit vectors, so a positive J favours parallel spins. There are 7 couplings, out to 7.4 Å, which take in those of longer bonds. Of the couplings, 1 is too small to tell from none, and taken as none. The fit misses the energies by 0.00 meV per spin, where those energies span 7.9 meV per spin.", "All of one atom's couplings add up to: Ni +7.65 meV. In such a sum each counts as positive where it favours this order. In the model, parallel spins lie 7.6 meV per spin above this order, with the structure held.", "Cooled in UppASD, the model ends in another collinear order, 0.08 meV per spin below this order. That gain is 2.1% of the cooled state's energy. In that state the Ni–Ni pairs at 4.90 Å that are parallel in this order have a mean cosine of −1.00, and the Ni–Ni pairs at 5.77 Å that are opposed in this order have a mean cosine of +1.00.", "In a classical Monte Carlo (UppASD) the cooled state orders at 16 K, against 30 K in mean field. Since that state isn't the collinear order that was calculated, neither of its temperatures is given as a value. In one direction its order has next to no stiffness, since its layers or chains are hardly coupled or since couplings cancel, and a lone layer or chain of such spins never quite orders. So the Monte Carlo's figure is only an estimate: the temperature at which the order spreads across the finite sample that was simulated, or across one of its layers. Whether and where the real crystal orders would depend on its anisotropy and on quantum fluctuations, which are left out.", "The remaining notes are on the crystal's structure and ground state.", "The crystal lies 124 meV per atom above another structure of this formula, a measured one (COD 1537319) in space group Cmcm."]}, "run_times": {"this_property": ["r²SCAN+U single point, 7 runs (spin-polarised): from 16 s (12 atoms, 63 k-points) to 40 s (24 atoms, 30 k-points) on 4 vCPUs (Intel Xeon), summing to 3.5 min.", "r²SCAN+U single point, 9 runs (24 atoms, spin-polarised): from 13 s (36 k-points) to 33 s (40 k-points) on 16 vCPUs (Intel Xeon), summing to 3.4 min.", "UppASD, classical Heisenberg Monte Carlo temperature scan with the model's ground state (2 spins and 14 couplings per cell, supercells of some thousands of spins): 36 s on 16 vCPUs (AMD EPYC).", "Together these used 77 vCPU-minutes."]}}